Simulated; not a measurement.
{"formula": "Ca4MgTa3N8", "space_group": "R-3m", "property": "orbital make-up of the electronic states", "method": {"name": "r²SCAN, with Löwdin's projections of the states", "program": "our DFT code", "known_error": "In our tests on 61 crystals, our DFT code and VASP agreed within 0.05 eV on a centre and 1 point on a share nine times in ten, but another choice of orbitals often changes a share by 10 to 60% of itself, and typically moves a centre by 0.1 eV, or by 0.3 for an early metal's d and 0.7 for a metal's p."}, "notes": ["Our DFT code projects the states on free atoms' orbitals, made orthogonal by Löwdin's method, and our own script averages over energy, so counts and shares are approximate.", "A shell's centre is the mean energy of the middle 80% of its filled states, over all its element's atoms, and its marks are the means around their 10% and 90% points. Its count includes its share of the bonds, so a formally empty shell has one too.", "What a shell has below the lowest energy that is counted, as in the 2s bands of N, O and F, is left out, so its count can be short.", "Energies are from the Fermi level, and states are counted down to −12 eV. A shell may have gaps between its marks, so its centre is a mean and needn't be a level. Weight in a distant band can pull a mark far out, and the centre too.", "Densities of states are of both spins, and are converged to about 5%, except beside narrow peaks and in dips. Those at the Fermi level are averaged over about 0.1 eV, so beside a steep edge they take in its tail.", "The rest of the states lies in shells that aren't named, such as most elements' outer s, or in no orbital, as between the atoms. Most metals' empty p shells aren't projected on, so their neighbours' counts and shares take in part of that weight.", "The empty d shell of Ca is projected on for the shares, and not for the counts.", "The d shell of Ca is wide enough to take in part of the neighbours' states, so its weight at the Fermi level can be too high.", "These states are calculated without spin–orbit coupling, which would split Ta 5d."], "structure": {"cell": {"a": 6.375, "c": 16.499}, "sites": [["Ca", "3a", 0, 0, 0], ["Ca", "9e", 0.5, 0, 0], ["Mg", "3b", 0, 0, 0.5], ["Ta", "9d", 0.5, 0, 0.5], ["N", "6c", 0, 0, 0.2376], ["N", "18h", 0.159, 0.841, 0.0973]], "relaxed_in": "r²SCAN", "starting_structure": "a calculated one from the Alexandria database"}, "values": {"filled_shells": {"Ta 5d": {"electrons_per_atom": 2.8, "centre_eV": -4.84, "lower_mark_eV": -6.3, "upper_mark_eV": -2.1}, "N 2p": {"electrons_per_atom": 4.5, "centre_eV": -3.96, "lower_mark_eV": -5.9, "upper_mark_eV": -2.2}}, "states_at_the_fermi_level_per_eV_per_atom": 0.13, "mean_states_per_eV_per_atom_in_ranges_from_the_fermi_level": {"−1.5 to 0 eV": 0.042, "−0.3 to 0 eV": 0.12, "0 to 0.3 eV": 0.15, "0 to 1.5 eV": 0.2}, "shares_at_the_fermi_level_percent": {"Ta 5d": 50, "Ca 3d": 25, "N 2p": 20, "the rest": 5}, "states_at_the_fermi_level_per_eV_per_atom_of_its_element": {"Ca 3d": 0.13, "Ta 5d": 0.35, "N 2p": 0.054}}, "ground_state": {"method": "r²SCAN", "program": "our DFT code", "energy_above_hull_meV_per_atom": 29, "magnetic_order": "none"}, "notes_on_the_results": {"notes": ["Within 1.5 eV of the Fermi level the density of states, per eV and atom and averaged over about 0.1 eV, is highest (0.25) at +1.20 eV. Unaveraged, it is under 0.002, as in a gap or a very light band, from about −1.44 to −0.89 eV.", "The remaining notes are on the crystal's structure and ground state.", "The ground state's Fermi level lies about 0.9 eV above a gap of about 0.5 eV, with 1 electron between them for every 16 atoms."]}, "run_times": {"this_property": ["Our DFT code, r²SCAN single point with density of states, 2 runs (16 atoms, 7×7×7 k-mesh, 13×13×13 k-mesh for the density of states): 46 to 60 s each on 16 vCPUs (Intel Xeon).", "Of these, the runs added for the analysis of the shells (methods run: r²SCAN) used 16 vCPU-minutes.", "Of these, the runs added for the analysis of the Fermi level (methods run: r²SCAN) used 12 vCPU-minutes.", "A calculation may also rest on runs that weren't added for it."]}}